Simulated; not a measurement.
{"formula": "BaSrCl2F2", "space_group": "P4mm", "property": "spin–orbit splittings at the band edges", "method": {"name": "r²SCAN with spin–orbit coupling", "program": "dft", "known_error": "In our tests on 11 semiconductors with no atom heavier than tellurium, r²SCAN's split-off energies were typically 5% under the measured ones (in Carrier and Wei, arXiv:cond-mat/0403409), while its gaps are usually too narrow, and its spin splittings have had only one test against measurement (Sakano et al., arXiv:1205.3005)."}, "notes": ["The bands, and so the gap, were made self-consistent with spin–orbit coupling, with no atom moved.", "The remaining notes are on the crystal's structure and ground state.", "The gap of a halide in r²SCAN is typically 25 to 35% too narrow, by our tests."], "values": {"r²SCAN_gap_without_the_coupling_eV": 5.99, "r²SCAN_gap_with_the_coupling_eV": 5.95, "valence_top_at": "Γ", "conduction_bottom_at": "Γ", "valence_split_off_energy_eV": 0.16, "valence_spin_splitting_meV": 0, "valence_spin_splitting_coefficient_α_eV_Å": "under 0.05", "conduction_spin_splitting_meV": 0, "conduction_spin_splitting_coefficient_α_eV_Å": "under 0.05"}, "structure": {"cell": {"a": 4.266, "c": 7.128}, "sites": [["Ba", "1a", 0, 0, 0], ["Sr", "1b", 0.5, 0.5, 0.4043], ["Cl", "1a", 0, 0, 0.5506], ["Cl", "1b", 0.5, 0.5, 0.8419], ["F", "2c", 0.5, 0, 0.2163]], "relaxed_in": "r²SCAN", "starting_structure": "a calculated one from the Open Quantum Materials Database"}, "ground_state": {"method": "r²SCAN", "program": "dft", "energy_above_hull_meV_per_atom": 14, "magnetic_order": "none"}, "notes_on_the_results": {"notes": ["Without the coupling, the valence edge at Γ has three levels within 70 meV. With it, the second pair of levels there lies 54 meV lower than the first, and the third 196 meV lower. That fits one threefold level which the crystal field has split, with a split-off energy of 161 meV, though the levels' orbitals weren't examined.", "Without the coupling, the conduction edge isn't a threefold level that lies clear of the other bands, so it gets no split-off energy.", "Spins at the valence edge: the band's two branches lie within 1 meV of each other. Near Γ they have no splitting that is linear in k, or one with a coefficient under 0.05 eV Å. The fit gives about 0.008, which is too small to be resolved here.", "Spins at the conduction edge: the band's two branches lie within 1 meV of each other. Near Γ they have no splitting that is linear in k, or one with a coefficient under 0.05 eV Å."]}, "run_times": {"this_property": ["r²SCAN+SOC single point with band energies (6 atoms, 64 k-points, with a search for the band edges over many further k-points): 13 s on 16 vCPUs (Intel Xeon)."]}}